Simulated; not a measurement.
{"formula": "YAlO3", "space_group": "Pnma", "property": "surface energy and band edges", "of": {"face": "(1 0 0)", "termination": "2 O, with Y at 0.82 Å beneath it as cut"}, "method": {"name": "r²SCAN on a slab, with HSE06 for the band edges that are marked so", "program": "dft", "known_error": "In our tests on ten faces, ionisation energies were on average 0.4 eV off in HSE06 and 0.8 in r²SCAN, and up to 1.1 and 1.7 too low (MgO), and seven faces' affinities 0.3 and 0.4 eV off on average, and up to 0.9 and 1.2; the surface energy is untested."}, "notes": ["The band edges are the crystal's own, and leave out the face's states in the gap.", "The cut breaks 15.7 Y–O (2.32 to 2.46 Å) and 10.5 Al–O (1.92 Å) bonds per nm², for the two new faces together.", "The slab is bare and stoichiometric. A learned potential (PET-OMat) chose its cut and starting positions, from which r²SCAN relaxed it, with its middle held. A reconstruction may have been missed.", "The remaining notes are on the crystal's structure and ground state.", "The gap in r²SCAN is typically 20 to 30% too narrow, by our tests."], "caution": "Some of these results are doubtful; see the notes after them.", "values": {"surface_energy_J_per_m2": 1.69, "ionisation_energy_eV": 7.05, "electron_affinity_eV": 0.79, "ionisation_energy_hse06_eV": 7.78, "electron_affinity_hse06_eV": 0.42, "gap_at_face_eV": 4.18, "filled_surface_states_above_valence_top_eV": 0.48, "empty_surface_states_below_conduction_bottom_eV": 1.6, "tensile_surface_stress_averaged_over_directions_N_per_m": 1.7, "outer_atoms_move_out_from_slab_middle_A": {"O": -0.19}}, "structure": {"cell": {"a": 5.326, "b": 7.378, "c": 5.18}, "sites": [["Y", "4c", 0.0528, 0.25, 0.4879], ["Al", "4a", 0, 0, 0], ["O", "4c", 0.4783, 0.25, 0.584], ["O", "8d", 0.2066, 0.5443, 0.7063]], "relaxed_in": "r²SCAN", "starting_structure": "a calculated one from the Materials Project", "slab": {"atoms": 60, "thickness_A": 16.0, "surface_cell": {"a": 5.18, "b": 7.38, "gamma": 90.0}}}, "ground_state": {"method": "r²SCAN", "program": "dft", "energy_above_hull_meV_per_atom": 0, "magnetic_order": "none"}, "notes_on_the_results": {"notes": ["The gap is wider than any in our tests, so the band edges may be off by more than in those."]}, "run_times": {"this_property": ["The learned potential PET-OMat, screening and relaxations of candidate slabs, 5 runs (at most 128 atoms): from 71 s (1 face) to 7.2 min (12 faces) on 16 vCPUs, summing to 14 min.", "r²SCAN relaxation in a fixed cell, 6 runs (cell with vacuum): from 66 s (40 atoms, 12 k-points, 5 steps) to 5.7 min (100 atoms, 8 k-points, 8 steps) on 16 vCPUs, summing to 18 min.", "r²SCAN single point, 8 runs: from 7 s (20 atoms, 72 k-points) to 51 s (40 atoms, 12 k-points, cell with vacuum) on 4 vCPUs (AMD EPYC), summing to 3.7 min.", "r²SCAN single point, 8 runs: from 9 s (20 atoms, 1,089 k-points) to 1.8 min (60 atoms, 121 k-points, cell with vacuum) on 16 vCPUs, summing to 5.8 min.", "r²SCAN single point with band energies, 3 runs (12 k-points, cell with vacuum): from 66 s (60 atoms, bands at 22 k-points) to 5.1 min (100 atoms, bands at 18 k-points) on 16 vCPUs, summing to 8.8 min.", "r²SCAN single point with band energies, 2 runs (20 atoms, bands at 1 k-point): 5 s (24 k-points) and 6 s (32 k-points) on 4 vCPUs (AMD EPYC).", "HSE06 single point with band energies (20 atoms, 24 k-points, bands at 4 k-points): 1.8 min on 16 vCPUs (Intel Xeon).", "HSE06 single point, 3 runs (6 k-points, cell with vacuum): from 2.1 min (40 atoms) to 23 min (60 atoms) on 16 vCPUs, summing to 28 min.", "Together these used 20 vCPU-hours.", "These runs were for 4 cuts of its faces together."]}}